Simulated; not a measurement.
{"formula": "Ba3AuAl4", "space_group": "Pmmn", "property": "relaxed structure and formation energy", "method": {"name": "r²SCAN", "program": "dft", "known_error": "On alloys and other crystals with few anions or none in our tests, it missed measured formation enthalpies by 0.05 eV per atom and volumes by 1.5% on average. Its competing phases and elements may have used any of our builds. Put on one zero, their energies agreed within 0.13 meV per atom in nine of ten, but about one magnetic run in fifty ended in another state."}, "notes": ["A learned potential took the relaxation's first steps, and DFT finished it. No distortion of lower symmetry was looked for, except any that an order of spins or orbitals brings, so the crystal may be unstable against one.", "The values with spin–orbit coupling rest on a further run, with no atom moved. All the others leave it out.", "The hull is built from a list of measured and predicted phases of these elements, in the same method. Most of those were relaxed by a learned potential and then loosely by DFT, which in a few left the potential's cell as it was.", "In our tests the cohesive energies of 22 transition metals missed by 0.4 eV per atom on average, and a compound carries its elements' errors in proportion.", "The states at the Fermi level are averaged over about 0.1 eV.", "A label such as Ba1 counts that element's sites, in the structure's order.", "The formation energy is relative to bcc Ba, fcc Au and fcc Al.", "Our list of phases has no other structure of this formula, so none was compared."], "values": {"formation_energy_eV_per_atom": -0.385, "energy_above_hull_meV_per_atom": 65, "cohesive_energy_eV_per_atom": 3.37, "band_gap_eV": 0.0, "states_at_fermi_level_per_eV_per_atom": 0.36, "unenhanced_sommerfeld_coefficient_mJ_per_K2_per_mol_of_atoms": 0.86, "density_g_per_cm3": 4.67, "volume_Å3_per_atom": 31.86, "magnetic_order": "none", "formation_energy_with_spin_orbit_eV_per_atom": -0.392, "band_gap_with_spin_orbit_eV": 0.0, "states_at_fermi_level_with_spin_orbit_per_eV_per_atom": 0.39, "dimensions_of_bonding": 3, "is_polar": false, "nearest_neighbours_Å": {"Au–Al": 2.66, "Ba–Au": 3.26}, "neighbours": {"Ba1": "2 Au at 3.26 Å, 8 Al (2 at 3.55, 2 at 3.62 and 4 at 3.64 Å) and 2 Ba at 3.91 Å", "Ba2": "1 Au at 3.26 Å, 8 Al at 3.64 to 3.83 Å and 3 Ba (1 at 3.91 and 2 at 3.93 Å)", "Au": "4 Al (2 at 2.66 and 2 at 2.70 Å) and 4 Ba at 3.26 Å", "Al1": "1 Au at 2.70 Å, 3 Al (2 at 2.71 and 1 at 2.75 Å) and 6 Ba (3 at 3.64, 1 at 3.66 and 2 at 3.73 Å)", "Al2": "1 Au at 2.66 Å, 4 Al (2 at 2.71, 1 at 2.92 and 1 at 3.28 Å) and 6 Ba at 3.55 to 3.83 Å"}, "lowest_mixture_of_other_formulas": [{"formula": "Ba7Al10", "space_group": "R-3m", "share_of_atoms": 0.516, "formation_energy_eV_per_atom": -0.299, "structure_is_from": "the Materials Project"}, {"formula": "BaAuAl", "space_group": "P2_13", "share_of_atoms": 0.375, "formation_energy_eV_per_atom": -0.702, "structure_is_from": "OQMD"}, {"formula": "Ba21Al40", "space_group": "P31m", "share_of_atoms": 0.109, "formation_energy_eV_per_atom": -0.298, "structure_is_from": "the Materials Project"}], "energy_above_that_mixture_meV_per_atom": 65}, "structure": {"origin_choice": 2, "cell": {"a": 6.194, "b": 12.891, "c": 6.384}, "sites": [["Ba", "2a", 0.25, 0.25, 0.0195], ["Ba", "4e", 0.25, 0.5058, 0.6892], ["Au", "2b", 0.25, 0.75, 0.8233], ["Al", "4e", 0.25, 0.6433, 0.1879], ["Al", "4f", 0.5145, 0.25, 0.5254]], "relaxed_in": "r²SCAN", "before_relaxation": {"source": "a calculated one from the Alexandria database", "space_group": "Pmmn", "origin_choice": 2, "cell": {"a": 6.169, "b": 12.947, "c": 6.438}, "sites": [["Ba", "2a", 0.25, 0.25, 0.0193], ["Ba", "4e", 0.25, 0.5057, 0.6917], ["Au", "2b", 0.25, 0.75, 0.8221], ["Al", "4e", 0.25, 0.6428, 0.1889], ["Al", "4f", 0.5093, 0.25, 0.525]]}}, "notes_on_the_results": {"notes": ["No moments survive from a start with parallel spins."]}, "run_times": {"relaxation_and_ground_state": ["The learned potential PET-MAD, first guess at the structure, which DFT may not use (16 atoms): 14 s on 4 vCPUs (Intel Xeon).", "r²SCAN single point, 2 runs (16 atoms): 18 s (18 k-points, spin-polarised) and 27 s (64 k-points, light settings) on 4 vCPUs.", "r²SCAN single point, 2 runs (16 atoms): 11 s (180 k-points) and 16 s (64 k-points, spin-polarised, light settings) on 16 vCPUs.", "r²SCAN relaxation, 2 runs (16 atoms): 20 s (72 k-points, 6 steps) and 24 s (180 k-points, 5 steps) on 16 vCPUs (AMD EPYC).", "r²SCAN single point with band energies (16 atoms, 100 k-points, bands at 120 k-points): 13 s on 16 vCPUs (AMD EPYC).", "r²SCAN single point with density of states (16 atoms, 75 k-points, 600-point k-mesh for the density of states): 10 s on 16 vCPUs (AMD EPYC).", "r²SCAN+SOC single point with density of states (16 atoms, 75 k-points, 600-point k-mesh for the density of states): 70 s on 16 vCPUs (AMD EPYC).", "Together these used 48 vCPU-minutes."]}}